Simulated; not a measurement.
{"formula": "La3Pd2Ag9", "space_group": "Immm", "property": "plasma frequency and Fermi velocity", "method": {"name": "r²SCAN", "program": "The DFT code and BoltzTraP2 26.3.1", "known_error": "In our tests on 28 metals, its plasma frequencies missed the measured ones by 13% in the median and were mostly too high, most of all in the magnets Fe and FeSn, at 1.7 and 2.6 times the measured."}, "notes": ["BoltzTraP2 interpolated the bands from 818 irreducible k-points. The sums over the Fermi surface are at 300 K, without spin–orbit coupling. The plasma frequency is Drude's, unscreened. All electrons are taken to have one mean free path λ, which isn't calculated. Correlations that make electrons heavier are left out."], "values": {"plasma_frequency_eV": 3.4, "rms_fermi_velocity_1e5_m_per_s": 4.82, "resistivity_times_mean_free_path_1e-16_ohm_m2": 22.0, "lowest_plasma_frequency_eV": 2.42, "highest_plasma_frequency_eV": 4.21, "resistivity_times_mean_free_path_along_best_axis_1e-16_ohm_m2": 15.0, "resistivity_times_mean_free_path_along_worst_axis_1e-16_ohm_m2": 38.2}, "structure": {"cell": {"a": 4.668, "b": 9.906, "c": 13.016}, "sites": [["La", "2a", 0, 0, 0], ["La", "4i", 0, 0, 0.3098], ["Pd", "4h", 0, 0.172, 0.5], ["Ag", "2d", 0.5, 0, 0.5], ["Ag", "8l", 0, 0.2756, 0.1221], ["Ag", "8l", 0, 0.3602, 0.334]], "relaxed_in": "r²SCAN", "starting_structure": "a calculated one from the Alexandria database"}, "ground_state": {"method": "r²SCAN", "program": "dft", "energy_above_hull_meV_per_atom": 48, "magnetic_order": "none"}, "notes_on_the_results": {"notes": ["The plasma frequency is 4.21 eV along a, 3.34 along c and 2.42 along b, with a root mean square of 3.40. On their own k-mesh, these sums have 0.41 states per eV and atom at the Fermi level.", "The resistivity times λ is 15.0 × 10⁻¹⁶ Ω m² along a, 23.0 along c and 38.2 along b, with a harmonic mean of 22.0."]}, "run_times": {"this_property": ["r²SCAN single point with band energies, 7 runs (14 atoms, 144 k-points): from 22 s (bands at 54 k-points) to 1.7 min (bands at 818 k-points) on 16 vCPUs (Intel Xeon), summing to 6.8 min.", "BoltzTraP2, band interpolation and Boltzmann transport, 4 runs (14 atoms): from 3 s (8 bands, 54 irreducible k-points) to 6 s (8 bands, 818 irreducible k-points) on 4 vCPUs (AMD EPYC), summing to 16 s.", "Together these used 1.8 vCPU-hours."]}}